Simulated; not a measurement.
{"formula": "MnAlO3", "space_group": "P-1", "property": "lattice thermal conductivity", "of": {"temperature_K": 600}, "method": {"name": "the phonons' Boltzmann equation with three-phonon, four-phonon and isotope scattering but none by spins, and wave-like tunnelling between branches, on forces from r²SCAN+U", "program": "The DFT code, phono3py 4.13 and FourPhonon 1.3, with our own scripts for the force constants", "known_error": "In our test of r²SCAN near 300 K on 44 crystals that are bonded in three dimensions, it lay typically 13% above single crystals' measured values and 50% above polycrystals', and one in ten was off by a factor of 2. None of those was a metal or a magnet, or held hydrogen."}, "notes": ["The crystal is taken as perfectly ordered, and any mixing of its elements on one kind of site, as in a solid solution, would usually lower the conductivity, and greatly if their masses differ widely.", "The conductivity is a mean over directions, for the perfect lattice as it is at 0 K, whether or not that survives to this temperature.", "The force constants were fitted to the forces in 142 randomly displaced supercells, with Born charges found by perturbation theory with PBEsol+U, on the crystal as relaxed in that, with a U of 3.9 eV on Mn.", "The forces are those of the antiferromagnetic state that was calculated, at 0 K. Heat that the spins carry is left out, and so is their scattering of phonons. That scattering would lower the lattice's part, above all where the spins are disordered. In our test at 300 K, MnF₂, MnO and MnTe, and NiO and Fe₂O₃ with a U, came out at 0.7 to 1.4 times their measured conductivities, but Cr₂O₃ at 3.4 times.", "The strongest bonds set the cubic forces' share, which says little of a loosely held atom.", "The carriers' medians are weighted by the heat that each mode carries, and that of the free path needn't be the product of the other two. These medians follow whichever modes still carry the heat, so more scattering can raise them.", "Branches are counted from the lowest at each wavevector.", "The phonons' mesh has 891 wavevectors, and a listed mode's share of the heat is that of all its equivalent wavevectors together. The modes nearest Γ also stand for the longer waves that the mesh misses, so their shares, and those of the lowest frequencies, depend on the mesh.", "Tunnelling between branches is in the conductivity, and is left out of the shares of the heat and of the medians.", "The heat capacity and the diffusivity too are the vibrations' alone.", "Wavevectors q are in the reciprocal axes of the conventional cell.", "The remaining notes are on the crystal's structure and ground state.", "In our tests on oxides, the gap in r²SCAN with a U missed measured ones by 0.5 eV on average, and was about as often too wide as too narrow.", "r²SCAN+U can choose the wrong magnetic order, or give one to a crystal that really has none."], "values": {"conductivity_W_per_m_K": 8.3, "conductivity_by_axis_W_per_m_K": {"a": 8.7, "b": 8.2, "c": 9.3}, "principal_conductivities_W_per_m_K": [6.2, 8.7, 9.9], "isotopically_pure_conductivity_W_per_m_K": 8.3, "conductivity_in_100_nm_grains_W_per_m_K": 6.4, "conductivity_by_axis_within_one_100_nm_grain_W_per_m_K": {"a": 6.7, "b": 6.4, "c": 7.2}, "frequency_below_which_heat_is_carried_in_100_nm_grains_cm-1": {"50%": 139, "90%": 419}, "percent_of_heat_by_the_lowest_three_branches_in_100_nm_grains": 68, "lattice_thermal_diffusivity_mm2_per_s": 2.1, "isochoric_heat_capacity_MJ_per_m3_K": 3.98, "heat_carriers": {"median_free_path_nm": 19, "median_speed_km_per_s": 4.7, "median_lifetime_ps": 3.5, "percent_of_heat_capacity_that_carries_half_the_heat": 0.83}, "frequency_below_which_heat_is_carried_cm-1": {"50%": 118, "90%": 370}, "percent_of_heat_by_frequency_cm-1": {"0 to 50": 11, "50 to 100": 32, "100 to 150": 22, "150 to 200": 11, "200 to 250": 6, "250 to 300": 5, "300 to 350": 3, "350 to 400": 2, "400 to 450": 3, "450 to 500": 2, "over 500": 4}, "percent_of_heat_by_branch": {"1": 22, "2": 30, "3": 23, "4": 2, "5": 3, "6": 2, "7 to 30": 17}, "modes_that_carry_the_most_heat": [{"branch": 3, "at": "q = (0, 0, 1/9)", "equivalent_wavevectors": 2, "frequency_cm-1": 75, "speed_km_per_s": 9.2, "lifetime_ps": 17, "percent_of_heat": 3.4}, {"branch": 3, "at": "q = (1/11, 1/9, 0)", "equivalent_wavevectors": 2, "frequency_cm-1": 83, "speed_km_per_s": 9.5, "lifetime_ps": 11, "percent_of_heat": 2.4}, {"branch": 3, "at": "q = (1/11, 0, 0)", "equivalent_wavevectors": 2, "frequency_cm-1": 63, "speed_km_per_s": 8.4, "lifetime_ps": 13, "percent_of_heat": 1.9}, {"branch": 3, "at": "q = (0, 1/9, 1/9)", "equivalent_wavevectors": 2, "frequency_cm-1": 83, "speed_km_per_s": 9.0, "lifetime_ps": 9.2, "percent_of_heat": 1.8}, {"branch": 2, "at": "q = (1/11, 1/9, 1/9)", "equivalent_wavevectors": 2, "frequency_cm-1": 54, "speed_km_per_s": 5.5, "lifetime_ps": 26, "percent_of_heat": 1.8}, {"branch": 1, "at": "q = (0, 1/9, 0)", "equivalent_wavevectors": 2, "frequency_cm-1": 46, "speed_km_per_s": 4.8, "lifetime_ps": 30, "percent_of_heat": 1.6}, {"branch": 2, "at": "q = (1/11, 0, 0)", "equivalent_wavevectors": 2, "frequency_cm-1": 37, "speed_km_per_s": 5.2, "lifetime_ps": 26, "percent_of_heat": 1.5}, {"branch": 2, "at": "q = (1/11, 0, −1/9)", "equivalent_wavevectors": 2, "frequency_cm-1": 53, "speed_km_per_s": 5.5, "lifetime_ps": 23, "percent_of_heat": 1.5}], "heat_capacity_weighted_anharmonic_linewidth_percent_of_frequency": 2.5, "cubic_forces_at_classical_thermal_displacements_percent_of_harmonic": 18, "four_phonon_percent_of_heat_carrying_phonons_scattering": 8, "tunnelling_percent_of_conductivity": 10}, "structure": {"cell": {"a": 4.793, "b": 4.921, "c": 5.175, "alpha": 63.66, "beta": 88.92, "gamma": 62.39}, "sites": [["Mn", "2i", 0.1436, 0.216, 0.4415], ["Al", "2i", 0.351, 0.8001, 0.0444], ["O", "2i", 0.0528, 0.9972, 0.2458], ["O", "2i", 0.2856, 0.2655, 0.7592], ["O", "2i", 0.4141, 0.3517, 0.2182]], "relaxed_in": "r²SCAN+U (U = 1.7 eV on Mn)", "starting_structure": "a calculated one from the Materials Project"}, "ground_state": {"method": "r²SCAN+U", "program": "dft", "energy_above_hull_meV_per_atom": 45, "magnetic_order": "antiferromagnetic"}, "notes_on_the_results": {"notes": ["The direction of the lowest principal value lies 27° from the normal to a and c.", "The conductivity would be 8% higher without four-phonon scattering, and unchanged in the relaxation-time approximation.", "Our own correction for the longest sound waves, which phono3py's mesh samples poorly, gives 13% of the conductivity.", "The grains' walls are taken to scatter every phonon. The conductivity in grains includes 0.80 W/(m K) of tunnelling, which was calculated again with the walls' scattering added to the modes' widths. The values by axis within one grain include tunnelling.", "Tunnelling isn't calculated again for the mean values without four-phonon scattering and with one isotope of each element, but is held at 0.80 W/(m K).", "By the fitted force constants, the lowest optical mode at Γ is 190 cm⁻¹, with 82% of its kinetic energy on Mn and 13% on O; and the lowest mode of the waves that double the cell, at q = (1/2, 1/2, 0), is 144 cm⁻¹, with 81% of its kinetic energy on Mn. A mode can be low because its atoms are heavy, so these shares needn't show which atom is held most loosely.", "A separate calculation of its harmonic spectrum, by frozen waves, found no imaginary mode at its own wavevectors."]}, "run_times": {"this_property": ["Drawing of randomly displaced supercells: 2 s on 4 vCPUs (AMD EPYC).", "r²SCAN+U single point, 146 runs (spin-polarised): from 9 s (30 atoms, 18 k-points) to 31 s (50 atoms, 3×3×3 k-mesh) on 16 vCPUs (AMD EPYC), summing to 39 min.", "PBEsol+U single point, 4 runs (10 atoms, spin-polarised): from 7 s (48 k-points, light settings) to 14 s (100 k-points) on 4 vCPUs (AMD EPYC), summing to 40 s.", "PBEsol+U single point (10 atoms, 432 k-points, spin-polarised): 17 s on 16 vCPUs (AMD EPYC).", "PBEsol+U search for the lowest filling of the orbitals, 2 runs (10 atoms, 3×3×3 k-mesh, spin-polarised, light settings): 5 to 7 s each on 4 vCPUs (AMD EPYC).", "PBEsol+U relaxation (10 atoms, 100 k-points, spin-polarised, 7 steps): 16 s on 16 vCPUs (AMD EPYC).", "PBEsol+U single point with band energies, 3 runs (10 atoms, 432 k-points, spin-polarised): from 16 s (bands at 15 k-points) to 25 s (bands at 323 k-points) on 16 vCPUs (AMD EPYC), summing to 58 s.", "PBEsol+U DFPT permittivity and Born charges with their ground state (10 atoms, 180 k-points, further k-points of its own for the field's response, spin-polarised): 32 s on 16 vCPUs (AMD EPYC).", "phono3py and FourPhonon, phonon Boltzmann transport with three-phonon scattering and randomly sampled four-phonon processes, after a fit of force constants to given forces (10 atoms, 891 three-phonon q-points): 9.2 min on 16 vCPUs (AMD EPYC).", "Together these used 13 vCPU-hours."]}}